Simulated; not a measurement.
{"formula": "Hg4ZnTe5", "space_group": "R3m", "property": "electric field gradients and quadrupole couplings", "method": {"name": "r²SCAN+rVV10", "program": "dft", "known_error": "These runs use's own PAW data, which differ from the ground state's."}, "notes": ["The gradients are for atoms at rest. Vzz is the tensor's principal value of largest size. A coupling is the size of eQVzz/h, for the isotope's tabulated quadrupole moment Q (Stone, IAEA, INDC(NDS)-0833, 2021). A site's number counts its element's sites in the structure's order.", "Spin–orbit coupling is left out, which can move the gradients at and beside Hg and Te. In our tests it moved some heavy elements' by next to nothing, and Bi's in Bi₂Se₃ by over half."], "caution": "The crystal's structure or ground state is in some doubt; see the notes after the results.", "values": {"sites": {"Hg1": {"Vzz_1e21_V_per_m2": -0.43, "asymmetry": 0.0, "Vzz_axis": "along c (towards a neighbouring Te)", "isotope": "201Hg", "quadrupole_coupling_size_MHz": 4.04, "highest_NQR_line_MHz": 2.02}, "Hg2": {"Vzz_1e21_V_per_m2": -1.5, "asymmetry": 0.0, "Vzz_axis": "along c (towards a neighbouring Te)", "isotope": "201Hg", "quadrupole_coupling_size_MHz": 14.0, "highest_NQR_line_MHz": 7.02}, "Hg3": {"Vzz_1e21_V_per_m2": -0.31, "asymmetry": 0.0, "Vzz_axis": "along c (towards a neighbouring Te)", "isotope": "201Hg", "quadrupole_coupling_size_MHz": 2.9, "highest_NQR_line_MHz": 1.45}, "Hg4": {"Vzz_1e21_V_per_m2": -0.52, "asymmetry": 0.0, "Vzz_axis": "along c (towards a neighbouring Te)", "isotope": "201Hg", "quadrupole_coupling_size_MHz": 4.85, "highest_NQR_line_MHz": 2.42}, "Zn": {"Vzz_1e21_V_per_m2": -0.74, "asymmetry": 0.0, "isotope": "67Zn", "quadrupole_coupling_size_MHz": 2.17, "highest_NQR_line_MHz": 0.652}, "Te1": {"Vzz_1e21_V_per_m2": 0.97, "asymmetry": 0.0}, "Te2": {"Vzz_1e21_V_per_m2": 3.97, "asymmetry": 0.0}, "Te3": {"Vzz_1e21_V_per_m2": 4.44, "asymmetry": 0.0}, "Te4": {"Vzz_1e21_V_per_m2": -5.0, "asymmetry": 0.0}, "Te5": {"Vzz_1e21_V_per_m2": 4.14, "asymmetry": 0.0}}}, "structure": {"cell": {"a": 4.548, "c": 55.91}, "sites": [["Hg", "3a", 0, 0, 0], ["Hg", "3a", 0, 0, 0.1967], ["Hg", "3a", 0, 0, 0.4015], ["Hg", "3a", 0, 0, 0.5984], ["Zn", "3a", 0, 0, 0.7998], ["Te", "3a", 0, 0, 0.1462], ["Te", "3a", 0, 0, 0.3513], ["Te", "3a", 0, 0, 0.5482], ["Te", "3a", 0, 0, 0.7527], ["Te", "3a", 0, 0, 0.9497]], "relaxed_in": "r²SCAN+rVV10", "starting_structure": "a calculated one from the Materials Project"}, "ground_state": {"method": "r²SCAN+rVV10", "program": "dft", "energy_above_hull_meV_per_atom": 14, "magnetic_order": "none"}, "notes_on_the_results": {"notes": ["At Zn, Te1, Te2, Te3, Te4 and Te5, a coarser mesh of k-points may change the gradient by up to a quarter, or by 0.04 × 10²¹ V/m² where it is small.", "We haven't compared a gradient at Hg1, Hg2, Hg3 and Hg4 with measurement, so the known error doesn't cover it.", "The remaining notes are on the crystal's structure and ground state.", "The ground state's bands, in r²SCAN+rVV10, touch or overlap only slightly, and that functional can close a real gap."]}, "run_times": {"this_property": ["r²SCAN+rVV10 single point with electric field gradients (10 atoms, 1,568 k-points): 3.5 min on 4 vCPUs (Intel Xeon).", "r²SCAN+rVV10 single point with electric field gradients on a coarser k-mesh as a check (10 atoms, 675 k-points): 1.7 min on 4 vCPUs (Intel Xeon).", "Together these used 21 vCPU-minutes."]}}